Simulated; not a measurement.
{"formula": "NaSbS2", "space_group": "C2/c", "property": "Mössbauer parameters", "of": {"nucleus": "121Sb"}, "method": {"name": "r²SCAN", "program": "dft", "known_error": "In our tests its isomer shifts missed 16 measured ones by 0.5 mm/s on average, and its quadrupole couplings missed 83 measured ones of various elements, three of them Sb's, by 10% in the median."}, "notes": ["The parameters are for atoms at rest. Velocities are for the γ ray of 37.13 keV. The coupling is eQVzz, for the ground level's tabulated quadrupole moment Q of −543 mb (Stone, IAEA, INDC(NDS)-0833, 2021).", "The isomer shift is against InSb, from the density at the nucleus by a straight line that is fitted to the measured shifts of 16 sites. In our tests that line put InSb itself at +0.47 mm/s, and not at zero. How well it ranks similar crystals hasn't been tested.", "Spin–orbit coupling is left out, which can move the gradients at and beside Sb. In our tests it moved some heavy elements' by next to nothing, and Bi's in Bi₂Se₃ by over half.", "The remaining notes are on the crystal's structure and ground state.", "The gap in r²SCAN is typically 20 to 30% too narrow, by our tests."], "structure": {"cell": {"a": 8.285, "b": 8.328, "c": 6.863, "beta": 124.58}, "sites": [["Na", "4e", 0, 0.1343, 0.25], ["Sb", "4e", 0, 0.6015, 0.25], ["S", "8f", 0.2213, 0.4114, 0.2407]], "relaxed_in": "r²SCAN", "starting_structure": "a measured one from the Crystallography Open Database"}, "values": {"sites": {"Sb": {"isomer_shift_mm_per_s": -4.98, "quadrupole_coupling_mm_per_s": 10.72, "Vzz_1e21_V_per_m2": -24.5, "asymmetry": 0.8, "Vzz_axis": "along b"}}}, "ground_state": {"method": "r²SCAN", "program": "dft", "energy_above_hull_meV_per_atom": 0, "magnetic_order": "none"}, "notes_on_the_results": {"notes": ["By Löwdin's projections, Sb's valence shell holds 1.81 s and 2.43 p electrons, of which the p orbital along the axis of Vzz holds 0.96 electrons, and the two across it 0.74 each on average. These counts move charge from anions to cations, so they compare only between sites with like neighbours, and to about 0.03 electron. In our tests such counts followed large changes of a gradient, but not always those of about 10%. In a few test crystals an s electron was worth about −19 mm/s of shift, and a p electron +1.", "The remaining notes are on the crystal's structure and ground state.", "The crystal's relaxation began in space group P-1 with 8 atoms in the primitive cell, and ended within 0.03 Å of the higher symmetry of space group C2/c."]}, "run_times": {"this_property": ["r²SCAN single point with electric field gradients (8 atoms, 240 k-points): 5 s on 16 vCPUs (AMD EPYC).", "r²SCAN single point (8 atoms, 240 k-points): 8 s on 16 vCPUs (AMD EPYC).", "Together these used 3.5 vCPU-minutes."]}}